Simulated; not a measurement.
{"formula": "Ga2S3", "space_group": "P6_1", "property": "point defect", "of": {"defect": "F on S's site", "site": ["S", "6a", 0.0138, 0.6744, 0.7113]}, "method": {"name": "DD-RSH-CAM supercell at one k-point, with the atoms held where r²SCAN left them after a search in PBEsol, and corrected for its size", "program": "VASP 6.6.1, with our DFT code for the band gap and the permittivities, and pydefect 0.10.1 for the correction", "known_error": "Seventeen donors' levels were 0.19 eV from measured ones on average, but the six deeper than 0.1 eV were 0.4 off and the worst 1.7."}, "notes": ["Only the nearest neighbours are listed, so longer bonds may be left out.", "The remaining notes are on the crystal's structure and ground state.", "The gap in r²SCAN is typically 20 to 30% too narrow, by our tests."], "caution": "Some of these results are doubtful; see the notes after them.", "structure": {"cell": {"a": 6.477, "c": 18.14}, "sites": [["Ga", "6a", 0.0055, 0.3316, 0], ["Ga", "6a", 0.0183, 0.364, 0.6636], ["S", "6a", 0.0014, 0.3457, 0.872], ["S", "6a", 0.0149, 0.3337, 0.5363], ["S", "6a", 0.0138, 0.6744, 0.7113]], "relaxed_in": "r²SCAN", "starting_structure": "a calculated one from the Materials Cloud three-dimensional crystals database, as copied in the data set Massive Atomic Diversity"}, "values": {"host_band_gap_eV": 3.51, "stable_charges": [1, -1], "transition_levels": [{"charges": "+1/-1", "above_valence_band_eV": 2.37, "below_conduction_band_eV": 1.14}]}, "ground_state": {"method": "r²SCAN", "program": "our DFT code", "energy_above_hull_meV_per_atom": 0, "magnetic_order": "none"}, "notes_on_the_results": {"notes": ["Charges from +1 to −3 were calculated, in a supercell of 90 atoms whose images lie 11.2 Å apart. There, at one mean-value k-point, away from Γ, VASP relaxed 19 defect structures with PBEsol, and then, with r²SCAN, the best at each charge that the defect held. A relaxation stops, often at its first step in the second functional, once it is predicted to gain under 4 meV more in the first or 8 meV in the second, and that gain is counted. One that runs out of steps may have up to 50 meV left. The size correction (after Kumagai and Oba) uses a static permittivity of 8.5 to 10.9 by axis. Of three sites it is on the one that is lowest at a charge of +1, by 0.91 and 0.93 eV in PBEsol. Its other charges were started only there, and on another site its levels may differ.", "VASP then ran DD-RSH-CAM on five of the defect's structures and on the perfect cell, with the atoms held. Those are the states that were stable in r²SCAN or might become so, and the hybrid hasn't tested any other charge. The valence-band top is the perfect cell's highest level, moved by r²SCAN's step from its k-point to the true top, and the gap of 3.5 eV is DD-RSH-CAM's by our DFT code. DD-RSH-CAM's share of exact exchange falls from 100% at short range to 18% at long range, which is the inverse of the crystal's electronic permittivity, and is half way between at 0.4 Å.", "As the Fermi level rises through the gap, the defect's charge goes from +1 to −1. (+1/−1) lies 2.37 eV above the valence-band top and 1.14 eV below the conduction-band bottom. It takes more than one electron at once (negative U), and there the charge 0 lies 0.25 eV higher.", "Counting from the valence-band top, the study from r²SCAN's energies, in HSE06's gap of 2.9 eV, has (+1/−1) at 1.87 eV. That puts (+1/−1) 1.05 eV below HSE06's conduction-band bottom.", "At a charge of +1, it has 2 Ga at 1.95 Å, where S had 2 Ga at 2.20 Å, and lies 0.8 Å off the site. At a charge of −1, it has 1 Ga at 1.84 Å, where S had 2 Ga at 2.20 Å (of which 1 Ga is now 3.04 Å away), and lies 1.2 Å off the site.", "At a charge of 0, DD-RSH-CAM leaves a force of 0.7 eV/Å, net of any in the perfect cell, on an atom of a localised state that misses being stable by 0.25 eV, so that state might gain up to some tenths of an eV by relaxing."]}, "run_times": {"this_property": ["Our DFT code, r²SCAN DFPT permittivity and Born charges with their ground state (30 atoms, 50 k-points, further k-points of its own for the field's response): 99 s on 16 vCPUs (AMD EPYC).", "Our DFT code, RPA@r²SCAN dielectric matrix at one q-point with its ground state (30 atoms, 4 k-points, 2,750 empty bands, 100 eV screening cutoff): 4.2 min on 16 vCPUs (AMD EPYC).", "Our DFT code, DD-RSH-CAM single point (30 atoms, 32 k-points): 2.5 min on 32 vCPUs (AMD EPYC).", "Our DFT code, DD-RSH-CAM's screened stand-in single point with band energies (30 atoms, 32 k-points, bands at 2 k-points): 3.8 min on 32 vCPUs (AMD EPYC).", "Our DFT code, r²SCAN single point (30 atoms, 32 k-points): 25 s on 4 vCPUs (AMD EPYC).", "Our DFT code, HSE06 single point with band energies (30 atoms, 32 k-points, bands at 2 k-points): 3.2 min on 32 vCPUs (AMD EPYC).", "Our DFT code, r²SCAN single point with band energies (30 atoms, 50 k-points, bands at 4 k-points): 13 s on 16 vCPUs (AMD EPYC).", "Our DFT code, r²SCAN DFPT Γ-point phonons, permittivity and Born charges with their ground state (30 atoms, 50 k-points, further k-points of its own for the field's response): 4.8 min on 16 vCPUs (AMD EPYC).", "pydefect, finite-size charge corrections, 24 runs: 2 to 3 s each on 4 vCPUs, summing to 51 s.", "Its runs, timed or not, include those on the perfect crystal, and the semilocal search for the defect's structures."]}}